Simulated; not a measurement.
{"formula": "Cu2AgZn", "space_group": "Cmcm", "property": "optical response and colour of a metal", "method": {"name": "r²SCAN", "program": "dft", "known_error": "In our tests on 21 metals, its reflectance near 633 nm missed the measured one by 4 percentage points in the median, but by 19 to 28 in copper, TiN and AuAl₂, and in an earlier test by 38 in VN."}, "notes": ["The spectrum is that of independent particles, without local fields or spin–orbit coupling. The free electrons' damping isn't calculated, but taken as 0.1 eV. The transitions between bands are smeared by 0.1 eV, and their lifetimes, which would smooth peaks and dips, are left out.", "A reflectance is a flat surface's at normal incidence, and the colour is that of its mirror reflection in daylight. They and ε are means over polarisations. The film is free-standing and has that mean ε, and the sunlight is AM1.5G. The sphere is far smaller than the wavelength, and a value for a range is a mean over photon energy.", "r²SCAN puts the filled d bands of Cu and Ag too high, so any transitions from them begin too low, in a true metal by some tenths of an eV.", "The lowest plasmon is taken as the first energy at which ε₁ rises through zero with an ε₂ under 2, or under 5 if that zero is sharp."], "structure": {"cell": {"a": 5.327, "b": 9.338, "c": 4.317}, "sites": [["Cu", "8g", 0.2448, 0.0783, 0.25], ["Ag", "4c", 0, 0.3311, 0.25], ["Zn", "4c", 0, 0.8413, 0.25]], "relaxed_in": "r²SCAN", "starting_structure": "a calculated one from the Open Quantum Materials Database"}, "values": {"unscreened_plasma_energy_of_free_electrons_eV": 8.2, "least_unscreened_plasma_energy_over_polarisations_eV": 7.35, "polarisation_of_plasmon_and_onset": "along c", "lowest_plasmon_eV": null, "interband_onset_eV": null, "reflectance_percent": {"450 nm": 63, "550 nm": 81, "633 nm": 89, "650 nm": 89}, "permittivity_at_633_nm": {"ε1": -20, "ε2": 6.3}, "interband_ε2": {"0.5 eV": 23, "0.75 eV": 12, "1 eV": 24, "1.25 eV": 29, "1.5 eV": 13, "2 eV": 5.1, "3 eV": 5.4, "5 eV": 4.4}, "plasmonic_quality_−ε1/ε2_at_633_nm": 3.1, "colour_CIELAB": {"L*": 92, "a*": 0, "b*": 14, "C*": 14}, "sunlight_absorbed_by_an_opaque_piece_percent": 17, "daylight_through_a_10_nm_film_percent": 41, "width_of_hyperbolic_range_eV": 0.0, "absorption_of_a_small_sphere_in_water_um2_per_um3": {"400 to 700 nm": 26, "700 to 1350 nm": 1.4}, "mean_interband_ε2_from_800_to_2500_nm": 20}, "ground_state": {"method": "r²SCAN", "program": "dft", "energy_above_hull_meV_per_atom": 73, "magnetic_order": "none"}, "notes_on_the_results": {"notes": ["The free electrons' plasma energy is 8.20 eV (7.8 along a, 7.4 along b and 9.3 along c). The plasmon is given for light polarised along c, where the crystal conducts best. That polarisation's ε₁ first rises through zero at 9.18 eV, but with an ε₂ of 2.0 that is too damped to count as a plasmon. With such a loss a zero counts only if its width is under a fifth of its energy, and this one's width is 5.57 eV. That polarisation has no plasmon up to 22 eV.", "Up to 8 eV, the mean ε₂ of the transitions between bands has local peaks of 31 at 1.2 eV and 6.7 at 3.8 eV. For light polarised along c, the ε₂ of the transitions between bands is already over 1 at 0.3 eV, the lowest energy that is looked at, so no onset is given. But it falls under 1 higher up. Counting only energies below 5 eV, it stays there longest from 1.03 eV, and that stretch ends at 2.06 eV.", "At 633 nm, by axis, ε is −22 + 9.7i along a, −20 + 7.3i along b and −16 + 1.8i along c. Depending on the polarisation, it reflects 85% along a, 87% along b and 95% along c, a contrast of 10 points.", "The absorption of a small sphere of it in water has no strong, clear peak between 0.5 and 5 eV, but rises to 113 μm² per μm³ by 5 eV. The sphere's plasmon needs ε₁ near −3.5 and a small ε₂."]}, "run_times": {"this_property": ["r²SCAN single point with independent-particle optics (8 atoms, 576 k-points, 288-point k-mesh for the optics, 107 bands, k·p interpolation between the k-points): 1.9 min on 4 vCPUs (Intel Xeon)."]}}